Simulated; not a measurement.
{"formula": "TaC", "space_group": "Fm-3m", "property": "relaxed structure and ground state", "method": {"name": "r²SCAN", "program": "VASP 6.6.1", "in_general": "The crystal is relaxed with density functional theory in VASP, a plane-wave PAW code, using r²SCAN, a meta-GGA functional, with spin. DFT starts from a learned potential's guess (PET-MAD or PET-OMat) where that lies near the starting structure, and from the starting structure too where the guess goes far. A few collinear magnetic orders are tried wherever a moment survives, and the relaxation keeps the starting symmetry unless such an order lowers it. All this is at 0 K, for perfectly ordered crystals, without zero-point energy, spin–orbit coupling, a Hubbard U or long-range dispersion forces. VASP gives the energies, forces and stresses, and our own optimiser moves the atoms and the cell, with the stress corrected for the finite cutoff."}, "values": {"volume_Å3_per_atom": 11.1, "density_g_per_cm3": 14.43, "formation_energy_eV_per_atom": -0.679, "cohesive_energy_eV_per_atom": 8.43, "band_gap_eV": 0.0, "magnetic_order": "none"}, "structure": {"cell": {"a": 4.462}, "sites": [["Ta", "4a", 0, 0, 0], ["C", "4b", 0.5, 0.5, 0.5]], "relaxed_in": "r²SCAN", "starting_structure": "a measured one from the Crystallography Open Database", "before_relaxation": {"space_group": "Fm-3m", "cell": {"a": 4.454}, "sites": [["Ta", "4a", 0, 0, 0], ["C", "4b", 0.5, 0.5, 0.5]]}}, "measured": ["Measured at an unlisted temperature: a = 4.454 Å (Wyckoff, Crystal Structures, volume 1, 1963; COD 9008731). The relaxed volume is 0.5% larger."], "notes_on_the_results": {"notes": ["Relaxed TaC: space group Fm-3m, 2 atoms in the primitive cell, 11.10 Å³ per atom, 14.43 g/cm³", "Neighbours: Ta has 6 C at 2.23 Å and 12 Ta at 3.16 Å [TaC₆ octahedron]. C has 6 Ta at 2.23 Å.", "Formation energy: −0.679 eV per atom, from bcc Ta (space group Im-3m) and graphite (space group P6_3/mmc).", "Cohesive energy: 8.43 eV per atom, from free atoms. The elements' own are Ta 7.90, C 7.61. These all leave out spin–orbit coupling, which usually lowers a free atom's energy more than a bound one's, and so would probably lower the crystal's cohesive energy by up to about 0.22 eV per atom.", "Magnetism: no moments. No lower state came from starting with parallel spins.", "Band gap (r²SCAN): none, so it is a metal. The density of states at the Fermi level, averaged over about 0.1 eV, is 0.30 per eV per atom."]}, "run_times": {"this_calculation": ["VASP, r²SCAN single point, 3 runs (2 atoms, light settings): from 11 s (12×12×12 k-mesh) to 23 s (6×6×6 k-mesh, spin-polarised) on 16 vCPUs, summing to 55 s.", "The learned potential PET-OMat, finite-difference Hessian to precondition DFT's relaxation (2 atoms): 10 s on 4 vCPUs (Intel Xeon).", "VASP, r²SCAN relaxation, 2 runs (2 atoms): 14 s (13×13×13 k-mesh, 1 step) and 41 s (17×17×17 k-mesh, 2 steps) on 16 vCPUs.", "VASP, r²SCAN single point with band energies (2 atoms, 2,000 k-points, bands at 177 k-points): 28 s on 16 vCPUs (Intel Xeon).", "Together these used 37 vCPU-minutes."]}}